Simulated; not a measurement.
{"material": "amorphous SiO₂/largely crystalline HfO₂ with an oxide layer of 75% Mg and 25% Y", "family": "dipole layers between amorphous silica and largely crystalline hafnia", "design": {"dopant": "Mg", "codopant": "Y", "share": 25}, "added_cations_1e14_per_cm2": {"Mg": 5.44, "Y": 1.81}, "method": "Learned potentials made this structure. NEP89 quenched the two films, and PET-MAD relaxed them, and then, with every mass set to 25 u, melted the middle of the stack at 5000 K, held it at 3200 K for 4.5 ps, cooled it to 1400 K in 9 ps and then to 100 K, and relaxed it. r²SCAN at 500 eV (PAW, Γ point, dipole correction) then relaxed it for up to 12 steps, towards 0.12 eV/Å. Atoms tagged 0 stayed where the potentials put them, and those tagged 2 moved as one body. The undoped stacks' and crystalline oxides' values were calculated beforehand in the DFT code, with the same PAW files. A threshold shift is the vacuum step of a blank, which is the same stack with a layer of HfO₂, less this stack's.", "check_against_measurements": "This method missed its check: for six elements, differences between mean shifts were 0.32 V off, where 0.25 was allowed and predicting no change gives 0.44. That supports a large change's direction, and not its size. The other quantities are unchecked. Measured with Y alone, in other stacks: −0.14 V for 0.1 nm of its oxide, and −0.22 V for 0.7 nm (Zheng et al., IEEE Transactions on Electron Devices, 2022).", "limits": "There is no silicon channel, gate metal or fixed charge, and the layer was put at the interface by hand. The potentials have no explicit long-range electrostatics. PET-MAD's energies favour large dipoles more than r²SCAN's do, so it probably exaggerates differences between layers. The slab's free faces can set its gap. The melt's height is fixed by an assumed volume for each oxide, which the added thickness mostly repeats.", "note": "This is one small glass. Its step scatters from glass to glass by 0.6 to 1.2 V, depending on the layer, so only the mean of many is a prediction. A state's shares are as the DFT code divides it among the atoms, and another division would give other shares.", "zero_of_the_shifts": "The blank only adds HfO₂ to HfO₂, which should shift nothing, yet its vacuum step lies 0.26 ± 0.05 V from that of the stack with no layer, for an unknown cause. So the zero of these shifts is unsure by about that much, and those from the blank were mostly more negative than the measured ones.", "threshold_shift_of_all_cells_V": {"mean": -0.3, "standard_error": 0.068, "cells": 128, "mean_from_the_stack_with_no_layer": -0.035}, "r2SCAN": {"vacuum_step_hafnia_less_silica_eV": -1.921, "slab_gap_eV": 3.393, "highest_filled_state_shares": {"Si": 0.04, "O": 0.95, "Hf": 0.0, "Mg": 0.0, "Y": 0.01}, "lowest_empty_state_shares": {"Si": 0.0, "O": 0.42, "Hf": 0.58, "Mg": 0.0, "Y": 0.0}, "threshold_shift_V": 0.761, "largest_force_left_eV_per_angstrom": 0.108, "dopants": {"Mg": {"effective_coordination_number": 4.58, "oxygen_bond_angstrom": 2.033, "share_of_its_oxygens_on_Si": 0.44, "share_of_its_oxygens_on_Hf": 0.67}, "Y": {"effective_coordination_number": 5.31, "oxygen_bond_angstrom": 2.293, "share_of_its_oxygens_on_Si": 0.75, "share_of_its_oxygens_on_Hf": 0.33}}, "Si_O_Si_bridges": 40, "oxygens_on_one_Si": 16, "O_O_bonds": 0}, "structure_from_the_learned_potentials": {"cell_angstrom": [10.5, 10.5, 29.0], "elements": "Si Si O O Si O Si O Si Si O O O O O O Si O O Si O O Si O O O O O Si O O O O Si O O Si Si O O Si O Si Si O O Si Si O O O O O O Si O O O O O O O Si O O Si O Si Si O O Si O O O O O O Hf O Hf O O O Hf O O O O O O O Hf O O Hf O O O Hf O Hf Hf Hf Hf O Hf O Hf Hf O Hf O O O O O Hf O O Hf Hf O O Hf Hf O O O O O O O O O Hf Hf O O O Hf O Hf Hf Mg O O O Mg Mg O O Mg O Y Mg Y Mg O O O", "tags": "01010000111000011101111001001111111001100001110001010110001110011110111022211112211121111122122211112122122121122121211221212111121112221121111211111111111111111", "positions_angstrom": [[4.026, 0.804, 6.311], [8.907, 4.56, 10.563], [7.85, 9.579, 5.465], [8.152, 5.843, 9.946], [6.425, 9.243, 6.223], [7.815, 1.216, 8.679], [9.622, 6.257, 6.14], [5.628, 2.714, 8.959], [4.845, 8.118, 10.307], [8.778, 4.655, 13.602], [3.595, 3.815, 10.453], [0.784, 2.546, 5.62], [5.471, 4.987, 5.672], [0.204, 5.222, 5.44], [9.85, 6.064, 7.759], [6.29, 7.615, 9.848], [6.965, 2.151, 9.698], [1.967, 3.042, 13.854], [6.724, 6.075, 7.732], [6.728, 6.171, 9.32], [10.349, 4.412, 9.842], [9.345, 5.801, 14.596], [5.756, 4.152, 14.124], [9.876, 7.841, 5.794], [8.093, 5.905, 5.631], [4.895, 9.692, 10.596], [2.8, 4.302, 5.56], [1.184, 4.244, 7.633], [2.912, 7.299, 12.358], [6.333, 1.406, 10.968], [1.389, 6.567, 9.11], [2.232, 1.504, 9.915], [6.242, 3.377, 15.463], [4.637, 3.957, 9.251], [5.592, 5.15, 9.937], [3.598, 0.368, 7.845], [8.024, 10.09, 8.589], [2.11, 7.967, 9.582], [4.466, 7.254, 11.68], [4.524, 2.376, 6.155], [1.084, 0.961, 5.924], [5.212, 10.276, 5.839], [9.383, 9.387, 6.035], [8.225, 9.382, 11.747], [10.29, 0.54, 14.777], [4.368, 0.678, 12.624], [1.238, 4.073, 6.021], [2.177, 0.593, 8.634], [4.113, 4.438, 7.812], [6.793, 9.892, 12.415], [6.049, 7.687, 5.824], [3.708, 7.725, 9.238], [2.629, 0.649, 5.443], [8.204, 9.554, 10.115], [9.158, 0.382, 15.984], [6.734, 9.429, 7.825], [9.28, 9.691, 7.64], [1.032, 0.646, 7.511], [7.972, 3.281, 10.258], [9.571, 10.361, 17.516], [1.776, 9.456, 9.101], [10.432, 10.447, 5.342], [4.257, 4.004, 6.255], [9.438, 3.278, 14.093], [2.694, 5.736, 12.617], [0.164, 10.221, 13.31], [9.428, 10.38, 12.285], [0.467, 5.274, 8.653], [5.589, 0.184, 11.693], [9.27, 4.84, 12.081], [1.524, 0.42, 12.839], [6.55, 6.152, 6.138], [5.514, 9.776, 22.846], [7.979, 8.356, 21.503], [2.964, 9.899, 22.959], [4.701, 5.337, 14.578], [5.961, 3.427, 18.577], [0.16, 1.234, 20.93], [2.484, 0.004, 17.465], [10.487, 9.927, 23.002], [9.815, 1.352, 22.649], [2.47, 6.419, 15.559], [0.221, 8.127, 20.872], [4.878, 3.54, 12.903], [9.582, 4.69, 22.516], [8.252, 8.242, 18.049], [8.947, 1.96, 16.289], [8.441, 4.867, 17.306], [6.568, 6.917, 15.872], [7.869, 6.129, 19.617], [3.075, 6.557, 22.887], [8.003, 4.504, 21.332], [5.067, 1.403, 18.846], [0.579, 3.016, 22.796], [8.448, 6.382, 22.977], [6.735, 9.961, 21.276], [8.4, 7.952, 12.42], [2.998, 6.466, 19.332], [3.606, 2.905, 19.518], [9.28, 4.716, 19.303], [5.543, 1.3, 21.04], [4.117, 8.071, 19.01], [4.218, 8.239, 22.398], [1.908, 3.012, 21.27], [1.594, 8.176, 15.406], [2.731, 8.266, 20.983], [1.62, 9.962, 21.353], [1.675, 8.522, 17.468], [4.27, 1.052, 22.65], [10.42, 1.493, 18.793], [0.956, 4.074, 16.288], [9.64, 8.031, 22.554], [0.388, 6.442, 22.858], [5.444, 6.42, 18.316], [2.809, 4.804, 21.042], [10.189, 7.666, 16.242], [5.796, 1.743, 23.658], [4.301, 4.71, 19.169], [1.032, 10.188, 19.225], [8.666, 2.962, 23.358], [6.944, 6.331, 21.46], [7.272, 2.944, 17.09], [8.054, 0.872, 21.928], [1.108, 1.535, 17.103], [4.338, 4.94, 22.552], [7.34, 6.563, 17.66], [8.807, 2.754, 18.916], [10.379, 6.25, 18.468], [0.156, 4.93, 20.863], [3.495, 3.016, 22.721], [3.805, 10.094, 19.022], [5.419, 5.05, 20.875], [1.017, 3.098, 19.271], [5.567, 6.768, 22.834], [2.748, 1.148, 21.129], [1.702, 6.466, 21.289], [0.479, 2.613, 15.092], [5.388, 8.112, 20.685], [6.027, 4.295, 23.338], [3.722, 4.692, 17.24], [4.441, 6.363, 16.307], [6.504, 10.208, 19.357], [10.339, 8.276, 18.245], [6.856, 2.809, 22.418], [2.359, 3.166, 17.604], [3.722, 1.559, 17.33], [2.942, 8.255, 13.646], [1.972, 7.959, 11.22], [3.137, 10.181, 13.714], [2.687, 4.831, 14.348], [2.452, 10.028, 15.511], [0.214, 8.713, 13.918], [7.344, 9.923, 17.624], [8.017, 9.845, 15.577], [2.856, 2.222, 11.887], [10.283, 5.622, 16.409], [8.474, 7.826, 14.546], [4.431, 5.101, 11.748], [7.148, 4.766, 13.502], [4.207, 8.237, 17.015], [6.487, 1.167, 17.356]]}, "structure_after_r2SCAN": {"cell_angstrom": [10.5, 10.5, 29.0], "elements": "Si Si O O Si O Si O Si Si O O O O O O Si O O Si O O Si O O O O O Si O O O O Si O O Si Si O O Si O Si Si O O Si Si O O O O O O Si O O O O O O O Si O O Si O Si Si O O Si O O O O O O Hf O Hf O O O Hf O O O O O O O Hf O O Hf O O O Hf O Hf Hf Hf Hf O Hf O Hf Hf O Hf O O O O O Hf O O Hf Hf O O Hf Hf O O O O O O O O O Hf Hf O O O Hf O Hf Hf Mg O O O Mg Mg O O Mg O Y Mg Y Mg O O O", "tags": "01010000111000011101111001001111111001100001110001010110001110011110111022211112211121111122122211112122122121122121211221212111121112221121111211111111111111111", "positions_angstrom": [[4.026, 0.804, 6.311], [8.893, 4.542, 10.561], [7.85, 9.579, 5.465], [8.129, 5.824, 9.961], [6.425, 9.243, 6.223], [7.815, 1.216, 8.679], [9.622, 6.257, 6.14], [5.628, 2.714, 8.959], [4.827, 8.098, 10.298], [8.74, 4.58, 13.579], [3.585, 3.795, 10.439], [0.784, 2.546, 5.62], [5.471, 4.987, 5.672], [0.204, 5.222, 5.44], [9.85, 6.064, 7.759], [6.278, 7.608, 9.851], [6.954, 2.136, 9.702], [1.936, 2.992, 13.844], [6.724, 6.075, 7.732], [6.715, 6.166, 9.319], [10.321, 4.403, 9.821], [9.255, 5.732, 14.593], [5.717, 4.071, 14.089], [9.876, 7.841, 5.794], [8.093, 5.905, 5.631], [4.861, 9.672, 10.591], [2.8, 4.302, 5.56], [1.184, 4.244, 7.633], [2.897, 7.27, 12.339], [6.31, 1.376, 10.958], [1.382, 6.561, 9.12], [2.227, 1.492, 9.921], [6.189, 3.299, 15.431], [4.633, 3.95, 9.246], [5.575, 5.146, 9.936], [3.598, 0.368, 7.845], [8.024, 10.09, 8.589], [2.102, 7.964, 9.575], [4.451, 7.232, 11.673], [4.524, 2.376, 6.155], [1.084, 0.961, 5.924], [5.212, 10.276, 5.839], [9.383, 9.387, 6.035], [8.198, 9.336, 11.727], [10.238, 0.472, 14.755], [4.356, 0.645, 12.627], [1.238, 4.073, 6.021], [2.177, 0.593, 8.634], [4.113, 4.438, 7.812], [6.772, 9.853, 12.396], [6.049, 7.687, 5.824], [3.695, 7.704, 9.228], [2.629, 0.649, 5.443], [8.196, 9.535, 10.105], [9.108, 0.318, 15.957], [6.734, 9.429, 7.825], [9.28, 9.691, 7.64], [1.032, 0.646, 7.511], [7.953, 3.259, 10.288], [9.53, 10.281, 17.48], [1.782, 9.458, 9.101], [10.432, 10.447, 5.342], [4.257, 4.004, 6.255], [9.406, 3.202, 14.068], [2.671, 5.705, 12.592], [0.138, 10.158, 13.295], [9.398, 10.323, 12.282], [0.467, 5.274, 8.653], [5.568, 0.154, 11.684], [9.277, 4.808, 12.079], [1.494, 0.372, 12.84], [6.55, 6.152, 6.138], [5.432, 9.704, 22.802], [7.898, 8.284, 21.46], [2.882, 9.827, 22.916], [4.692, 5.284, 14.54], [5.909, 3.354, 18.544], [0.064, 1.181, 20.885], [2.426, -0.059, 17.434], [10.405, 9.855, 22.959], [9.734, 1.281, 22.606], [2.434, 6.353, 15.531], [0.132, 8.05, 20.826], [4.81, 3.478, 12.884], [9.501, 4.618, 22.473], [8.197, 8.173, 18.009], [8.904, 1.892, 16.284], [8.358, 4.795, 17.281], [6.521, 6.881, 15.842], [7.785, 6.07, 19.581], [2.994, 6.485, 22.843], [7.922, 4.432, 21.289], [5.007, 1.332, 18.807], [0.498, 2.944, 22.752], [8.367, 6.31, 22.934], [6.654, 9.889, 21.233], [8.357, 7.9, 12.39], [2.936, 6.392, 19.289], [3.558, 2.836, 19.488], [9.192, 4.654, 19.272], [5.462, 1.228, 20.997], [4.043, 8.003, 18.967], [4.137, 8.167, 22.354], [1.827, 2.94, 21.227], [1.565, 8.112, 15.382], [2.65, 8.194, 20.94], [1.538, 9.89, 21.309], [1.628, 8.461, 17.446], [4.189, 0.981, 22.606], [10.357, 1.433, 18.744], [0.88, 4.003, 16.256], [9.559, 7.96, 22.511], [0.307, 6.37, 22.815], [5.383, 6.356, 18.269], [2.727, 4.732, 20.999], [10.153, 7.606, 16.208], [5.715, 1.671, 23.614], [4.244, 4.634, 19.12], [0.962, 10.133, 19.196], [8.584, 2.89, 23.315], [6.863, 6.259, 21.416], [7.216, 2.868, 17.061], [7.973, 0.8, 21.885], [1.058, 1.469, 17.053], [4.256, 4.868, 22.508], [7.284, 6.504, 17.624], [8.748, 2.691, 18.893], [10.298, 6.187, 18.442], [0.077, 4.847, 20.821], [3.413, 2.945, 22.677], [3.735, 10.029, 18.996], [5.346, 4.964, 20.837], [0.973, 3.014, 19.22], [5.486, 6.697, 22.79], [2.667, 1.076, 21.085], [1.62, 6.394, 21.245], [0.452, 2.536, 15.06], [5.307, 8.037, 20.649], [5.945, 4.223, 23.294], [3.679, 4.617, 17.185], [4.403, 6.309, 16.266], [6.426, 10.104, 19.307], [10.278, 8.217, 18.203], [6.774, 2.738, 22.375], [2.302, 3.099, 17.556], [3.671, 1.492, 17.294], [2.933, 8.201, 13.65], [1.966, 7.958, 11.215], [3.12, 10.138, 13.705], [2.66, 4.779, 14.31], [2.397, 9.974, 15.489], [0.194, 8.649, 13.891], [7.256, 9.832, 17.555], [7.96, 9.788, 15.548], [2.848, 2.202, 11.877], [10.219, 5.559, 16.38], [8.419, 7.772, 14.51], [4.412, 5.078, 11.732], [7.111, 4.654, 13.45], [4.152, 8.183, 16.973], [6.436, 1.095, 17.329]]}, "run_times": ["melt and quench of 2 cells with the learned potential PET-MAD, 64 runs (161 atoms): 2,203 to 5,291 s each on 4 vCPUs (AMD EPYC, Intel Xeon).", "r²SCAN relaxation, 128 runs (161 atoms): 107 to 1,640 s each on 16 vCPUs (AMD EPYC, Intel Xeon).", "HSE06 single point, 4 runs (161 atoms): 355 to 599 s each on 16 vCPUs (AMD EPYC)."]}